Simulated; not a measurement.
{"formula": "LaTmO3", "space_group": "Pnma", "property": "point defect", "of": {"defect": "Zr on Tm's site"}, "method": {"name": "HSE06 supercell at one k-point, with the atoms held where r²SCAN left them after a search in PBEsol, and corrected for its size", "program": "VASP 6.6.1, with our DFT code for the band gap and the permittivities, and pydefect 0.10.1 for the correction"}, "notes": ["Charges from +1 to −3 were calculated, in a supercell of 80 atoms whose images lie 11.7 Å apart. There, at one mean-value k-point, away from Γ, VASP relaxed 23 defect structures with PBEsol, and then, with r²SCAN, the best at each charge that the defect held. A relaxation stops, often at its first step in the second functional, once it is predicted to gain under 4 meV more in the first or 8 meV in the second, and that gain is counted. One that runs out of steps may have up to 50 meV left. The size correction (after Kumagai and Oba) uses a static permittivity of 27 to 38 by axis.", "Where Zr has a partly filled d or f shell, its levels are less sure, since its structures and spins come from semilocal functionals, and a hybrid too can misplace such a shell. Much of the conduction-band bottom lies on La, whose 4f levels r²SCAN misplaces, so the defect's levels are less sure than usual.", "Each charge's spin was chosen at a k-point that splits degenerate levels, and in PBEsol unless another came close there, so a higher one may be the true one. Only the nearest neighbours are listed, so longer bonds may be left out.", "The remaining notes are on the crystal's structure and ground state.", "Tm is calculated as trivalent, with its 4f electrons held in the core, so their moment and levels are left out. Its PAW file is pslibrary's, regenerated with an added f projector that was set by agreement with VASP.", "Tm's empty 4f level may really lie below the conduction band, and narrow the gap.", "The gap in r²SCAN is usually too narrow, unless a real 4f level lies inside it."], "caution": "Some of these results are doubtful; see the notes after them.", "values": {"host_band_gap_eV": 6.45, "stable_charges": [1, 0, -2, -3], "transition_levels": [{"charges": "+1/0", "above_valence_band_eV": 5.4, "below_conduction_band_eV": 1.05}, {"charges": "0/-2", "above_valence_band_eV": 5.55, "below_conduction_band_eV": 0.9}, {"charges": "-2/-3", "above_valence_band_eV": 5.79, "below_conduction_band_eV": 0.65}]}, "structure": {"cell": {"a": 6.017, "b": 8.394, "c": 5.828}, "sites": [["La", "4c", 0.0487, 0.25, 0.4854], ["Tm", "4a", 0, 0, 0], ["O", "4c", 0.4485, 0.25, 0.6212], ["O", "8d", 0.196, 0.5645, 0.6944]], "relaxed_in": "r²SCAN", "starting_structure": "a calculated one from the Materials Project"}, "ground_state": {"method": "r²SCAN", "program": "our DFT code", "energy_above_hull_meV_per_atom": 0, "magnetic_order_without_4f_moments": "none"}, "notes_on_the_results": {"notes": ["VASP then ran HSE06 on five of the defect's structures and on the perfect cell, with the atoms held. Those are the states that were stable in r²SCAN or might become so, with any other spin that lay lowest in PBEsol but that neither of the two could hold, and the hybrid hasn't tested any other charge. The valence-band top is the perfect cell's highest level, moved by r²SCAN's step from its k-point to the true top, and the gap of 6.4 eV is HSE06's by our DFT code. The 4f electrons of Tm are held in the core, so any band edge, level or trapping that they would bring is left out.", "As the Fermi level rises through the gap, the defect's charge goes from +1 to 0, then −2, then −3. (+1/0) lies 5.40 eV above the valence-band top and 1.05 eV below the conduction-band bottom. (0/−2) lies 5.55 eV above the valence-band top and 0.90 eV below the conduction-band bottom. It takes more than one electron at once (negative U), and there the charge −1 lies 0.10 eV higher. (−2/−3) lies 5.79 eV above the valence-band top and 0.65 eV below the conduction-band bottom.", "Counting from the valence-band top, the study from r²SCAN's energies, in the same gap, has (+1/0) at 5.26 eV; (0/−1) at 5.50 eV; (−1/−2) at 5.52 eV; (−2/−3) at 5.69 eV.", "At a charge of +1, it has 6 O at 2.12 Å, where Tm had 6 O at 2.20 to 2.24 Å. At a charge of 0, with one unpaired electron and 71% of the atoms' spin on one Zr, it has 6 O at 2.18 Å, where Tm had 6 O at 2.20 to 2.24 Å. At a charge of −2, with one unpaired electron and 57% of the atoms' spin on one Zr, it has 6 O at 2.21 to 2.47 Å, where Tm had 6 O at 2.20 to 2.24 Å, and lies 0.4 Å off the site, and one O atom has moved 1.1 Å off its site. At a charge of −3, with two unpaired electrons and 61% of the atoms' spin on one Zr, it has 6 O at 2.25 to 2.53 Å, where Tm had 6 O at 2.20 to 2.24 Å, and lies 0.4 Å off the site, and one O atom has moved 1.1 Å off its site.", "In r²SCAN another spin lay about as low at a charge of −3. The hybrid may not have been run with that spin, so such a charge may be more stable than it seems here.", "HSE06 often makes so wide a gap too narrow, by a few tenths of an eV or, in the widest, by over 2 eV, so levels may lie further from one edge or both than is given, and one just inside the true gap may be missed.", "The remaining notes are on the crystal's structure and ground state.", "Learned potentials relaxed some other structures of this formula and put them higher, and DFT didn't calculate them, so one may still be lower."], "on_the_method": {"known_error": "Twenty donors' levels were 0.13 eV from measured ones on average, but the eight deeper than 0.1 eV were 0.3 off and the worst 1.2."}}, "run_times": {"this_property": ["Our DFT code, r²SCAN single point (20 atoms, 36 k-points): 16 s on 4 vCPUs (Intel Xeon Platinum 8259CL).", "Our DFT code, HSE06 single point with band energies (20 atoms, 24 k-points, bands at 2 k-points): 2.2 min on 16 vCPUs (Intel Xeon).", "Our DFT code, r²SCAN single point with band energies (20 atoms, 64 k-points, bands at 4 k-points): 24 s on 4 vCPUs (Intel Xeon 6975P-C).", "Our DFT code, r²SCAN DFPT Γ-point phonons, permittivity and Born charges with their ground state (20 atoms, 36 k-points, 144-point k-mesh for the field's response in a reduced basis): 3.9 min on 16 vCPUs (AMD EPYC).", "pydefect, finite-size charge corrections, 29 runs: 2 to 3 s each on 4 vCPUs (AMD EPYC), summing to 71 s.", "Its runs, timed or not, include those on the perfect crystal, and the semilocal search for the defect's structures."]}}